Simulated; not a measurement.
{"formula": "PrGdZn2As2O2", "space_group": "P4mm", "property": "effective masses", "method": {"name": "r²SCAN without spin–orbit coupling or phonons, as the bare bands' conductivity masses, averaged over each edge's carriers at 300 K", "program": "Our DFT code and BoltzTraP2 26.3.1", "known_error": "We have no test on magnets, whose masses depend strongly on the functional."}, "notes": ["A carrier's mass is the harmonic mean over directions.", "The distance to the next band is the least at one k-point, among the states within 0.1 eV of the edge.", "Spin–orbit coupling on its heavy atoms can change the masses markedly.", "Real 4f levels, which are left out, can lie within the gap, and then take the place of a band edge.", "The moments are held in their order, which a real crystal may have lost at 300 K. Another order, even of nearly the same energy, can halve or double a heavy mass.", "The remaining notes are on the crystal's structure and ground state.", "Pr is calculated as trivalent, with its 4f electrons held in the core, so their moment and levels are left out. Its PAW file is pslibrary's, regenerated with an added f projector that was set by agreement with VASP.", "Pr's filled 4f level can really lie above the anions' bands, and narrow the gap greatly.", "The gap in r²SCAN is typically 20 to 30% too narrow, by our tests.", "r²SCAN can choose the wrong magnetic order, or give one to a crystal that really has none."], "values": {"electron_mass_mₑ": 0.27, "electron_masses_by_direction_mₑ": {"in the ab plane": 0.2, "along c": 1.1}, "electron_density_of_states_mass_mₑ": 0.33, "effective_density_of_conduction_states_at_300_K_per_cm3": 4.8e+18, "distance_to_the_next_conduction_band_of_its_spin_eV": 0.18, "hole_mass_mₑ": 0.43, "hole_masses_by_direction_mₑ": {"in the ab plane": 0.31, "along c": 2.0}, "hole_density_of_states_mass_mₑ": 2.0, "effective_density_of_valence_states_at_300_K_per_cm3": 7.3e+19, "distance_to_the_next_valence_band_of_its_spin_eV": 0.0}, "structure": {"cell": {"a": 4.016, "c": 9.011}, "sites": [["Pr", "1a", 0, 0, 0], ["Gd", "1b", 0.5, 0.5, 0.2585], ["Zn", "2c", 0.5, 0, 0.6308], ["As", "1a", 0, 0, 0.458], ["As", "1b", 0.5, 0.5, 0.8064], ["O", "2c", 0.5, 0, 0.1389]], "relaxed_in": "r²SCAN", "starting_structure": "a calculated one from the Open Quantum Materials Database"}, "ground_state": {"method": "r²SCAN", "program": "our DFT code", "energy_above_hull_meV_per_atom": 2, "magnetic_order_without_the_4f_moments_of_Pr": "antiferromagnetic"}, "notes_on_the_results": {"notes": ["Two bands of one spin meet at the valence top, to within 5 meV.", "The magnetic cell is twice as large as the crystal's primitive cell. That folds the bands, so the next band can be the same one, brought from another wavevector."]}, "run_times": {"this_property": ["Our DFT code, r²SCAN single point with band energies, 6 runs (16 atoms, 128 k-points, spin-polarised): from 12 s (bands at 30 k-points) to 2.1 min (bands at 253 k-points) on 16 vCPUs, summing to 7.5 min.", "Our DFT code, r²SCAN single point with band energies (16 atoms, 128 k-points, bands at 1 k-point, spin-polarised): 2.1 min on 4 vCPUs (Intel Xeon).", "BoltzTraP2, band interpolation and Boltzmann transport (16 atoms, 12 bands, 630 irreducible k-points): 14 s on 4 vCPUs (Intel Xeon).", "Together these used 2.2 vCPU-hours."]}}